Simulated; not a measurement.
{"fragment": "CHCHCH", "formula": "C3H3", "face": "NiSi(010)", "about": "Part of a network of reactions for the thermal atomic layer deposition of NiSi on itself. The slab was cut from the crystal at rev-vdW-DF2's lattice (a = 5.156, b = 3.364, c = 5.600 Å), and is 6.7 Å thick, with its lowest 40% of atoms held and Ni and Si outermost. In rev-vdW-DF2 its surface energy is 16% above that of the lowest face that was tried, (111), at chemical potentials midway between those of the film's equilibria with its two neighbouring solids. In rev-vdW-DF2's tests of this slab with Cl, CO and an adatom, a finer k-mesh than the energies' moved an energy of adsorption by up to 0.01 eV (0.9%), a wider cell (where the site was the same) by 0.05 eV (3.9%), and more held layers by 0.03 eV (2.3%), where the percentages are of those energies' mean size. Large adsorbates in the wide cell also shift the top atoms sideways, by up to 0.5 Å, which those tests don't cover. ", "method": "Plane-wave PAW DFT. rev-vdW-DF2 made the structures and vibrations, from starts that learned potentials proposed, and r²SCAN+rVV10, optB88-vdW and RPBE are single points on those structures. optB88-vdW is close kin to rev-vdW-DF2, so their agreement shows little, and RPBE has no dispersion, so it binds large fragments too weakly. A star marks what is adsorbed. Each fragment is alone in its cell on a clean face, where a film that grows is crowded and rough. Energies are electronic, with no zero-point energy unless they say so. The slab is Ni40Si40, with its lowest 32 atoms held, in a cell of 1.16 nm² by 22.5 Å, with a dipole correction. Its k-mesh is 2×2 shifted for structures and 3×3 shifted for energies, which are extrapolated from a Gaussian smearing of 0.2 eV. Each energy had a search for lower electronic states. rev-vdW-DF2's also tested for a magnet, and the other methods have spin only where it found one. Free molecules and solids were relaxed in rev-vdW-DF2 too, in cells and meshes of their own, and each method has one cutoff for them and the slab. Atoms count as bonded within 1.22 times the sum of their covalent radii plus 0.1 Å, and hollows of different stacking aren't told apart. Wavenumbers are with the slab held still, so by the reduced mass the stretch of a bond to one of its atoms is too low, by up to about half where that atom is much the lighter.", "search": "The learned potential PET-MAD relaxed 112 starts, which were made by docking it at random sites. It then tried 64 changes to the lowest. Another learned potential relaxed 144 more starts. DFT relaxed 4 of the proposed structures.", "known_errors": ["Against 9 binding energies of H, O and small molecules on Ru, Rh and Ir, derived from measurements, the mean absolute error was 0.33 eV (29% of the mean size) in rev-vdW-DF2, 0.49 (43%) in r²SCAN+rVV10, 0.33 (29%) in optB88-vdW and 0.29 (25%) in RPBE. In rev-vdW-DF2, all of them were too strong. RPBE's error is mostly that of NH₃ and two alkanes, which it binds too weakly or not at all. In rev-vdW-DF2, 7 differences between them of over 0.2 eV (0.61 on average) were 25% off, and 100% had the right sign. So rev-vdW-DF2 missed our pass mark (0.2 eV and 25%, with differences under 50% off and 85% right in sign). Trends between faces are barely tested. No measured case had a halogen, a precursor or a large ligand, or was on Mo or a compound.", "A random 75 early fragments were searched again, about three times as hard and from another seed. In rev-vdW-DF2 that found a state over 0.1 eV lower (3% of a mean formation energy) in 6 of them, by at most 0.8 eV. The larger ones among them had had about 50 to 65 starts on PET-MAD, where later ones have 112."], "first_starts_that_became_something_else_on_PET-MAD": {"cyclo[CHCHCH]*": 2, "CHCCH* + H*": 1}, "formation_energy_eV": {"reaction": "3 CH4(g) → CHCHCH* + 4.5 H2(g)", "rev-vdW-DF2": 2.72, "r²SCAN+rVV10": 2.87, "optB88-vdW": 2.74, "RPBE": 3.71, "range": "0.99 eV, 33% of their mean size (0.15 eV without RPBE)", "signs": "agree"}, "in_rev-vdW-DF2": {"bonded": "C to 2 Si; C to 1 Ni; C to 1 Ni and 1 Si", "bonds_to_the_slab_Å": {"C1–Si(s)": [1.92, 2.02], "C3–Ni(s)": [2.23], "C5–Si(s)": [1.88], "C5–Ni(s)": [2.11]}, "own_bonds_Å": {"C1–H2": 1.11, "C1–C3": 1.5, "C3–H4": 1.1, "C3–C5": 1.41, "C5–H6": 1.1}, "bader_charge_e": -1.87, "bader_charges_e": {"C1": -1.14, "H2": 0.04, "C3": -0.08, "H4": 0.04, "C5": -0.78, "H6": 0.04}, "work_function_eV": {"clean": 5.01, "with_it": 4.6}, "d_band_centre_of_the_bonded_atoms_when_clean_eV": -1.77, "largest_move_of_a_slab_atom_Å": 0.32, "wavenumbers_cm-1": "207 253 337 438 515 550 634 758 842 898 936 1092 1178 1265 1364 2920 2984 3014", "poses_and_their_eV_above_it_on_the_structures_mesh": [["C to 1 Ni and 1 Si (×2); C to 1 Ni", -0.01], ["C to 2 Si; C to 1 Ni; C to 1 Ni and 1 Si", 0.0], ["C to 2 Si; C to 1 Ni; C to 2 Ni and 1 Si", 0.12], ["C to 1 Si; C to 1 Ni and 1 Si", 0.34]], "structure_Å": "C1 0.00 0.00 1.30; H2 -0.53 0.48 2.15; C3 1.04 -0.95 1.80; H4 1.66 -0.55 2.62; C5 1.08 -2.35 1.64; H6 1.67 -2.90 2.38; Si(s) 0.78 1.44 0.10; Si(s) -1.24 -0.67 0.00; Ni(s) 2.34 -1.60 0.13; Si(s) 0.73 -3.26 0.03"}, "run_times": ["a search for a fragment's poses with the learned potential PET-MAD (86 atoms): 415 s on 16 vCPUs (AMD EPYC).", "relaxations with a learned potential, and not DFT (86 atoms): 21 s on one shared H100.", "rev-vdW-DF2 relaxation of a slab, 5 runs (80 to 86 atoms): 40 to 246 s each on 16 vCPUs (AMD EPYC, Intel Xeon).", "rev-vdW-DF2 single point on a slab, with a search for lower electronic states, 4 runs (80 to 86 atoms): 25 to 548 s each on 16 vCPUs (AMD EPYC, Intel Xeon).", "r²SCAN+rVV10 single point on a slab, with a search for lower electronic states, 2 runs (80 to 86 atoms): 144 to 243 s each on 16 vCPUs (AMD EPYC, Intel Xeon).", "optB88-vdW single point on a slab, with a search for lower electronic states, 2 runs (80 to 86 atoms): 48 to 99 s each on 16 vCPUs (Intel Xeon).", "RPBE single point on a slab, with a search for lower electronic states, 2 runs (80 to 86 atoms): 28 to 39 s each on 16 vCPUs (AMD EPYC).", "rev-vdW-DF2 force constants of an adsorbate by finite differences in the DFT code (86 atoms): 1,615 s on 16 vCPUs (Intel Xeon)."]}